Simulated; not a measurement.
{"formula": "BaAu2S2", "space_group": "I4_1/amd", "property": "band gap under pressure", "method": {"name": "r²SCAN+rVV10, from cells of slightly less and more volume with the shape and atoms relaxed, at 0 K", "program": "dft", "known_error": "In our tests of r²SCAN on nine mostly stiff crystals without moments, the gap's dE/d ln V was on average 1.0 eV from the measured one and its dE/dP 7 meV per GPa, though a soft crystal's error per GPa can be many times that."}, "notes": ["The slopes leave out spin–orbit coupling, which can change them.", "The remaining notes are on the crystal's structure and ground state.", "The gap in r²SCAN+rVV10 is typically 20 to 30% too narrow, by our tests."], "values": {"gap_slope_with_pressure_meV_per_GPa": null, "gap_slope_with_log_volume_eV": null, "least_direct_gap_slope_with_log_volume_eV": 1.98, "hydrostatic_bulk_modulus_GPa": 40.3}, "structure": {"origin_choice": 2, "cell": {"a": 6.41, "c": 12.803}, "sites": [["Ba", "4a", 0, 0.75, 0.125], ["Au", "8d", 0, 0, 0.5], ["S", "8e", 0, 0.25, 0.1201]], "relaxed_in": "r²SCAN+rVV10", "starting_structure": "a measured one from the Crystallography Open Database"}, "ground_state": {"method": "r²SCAN+rVV10", "program": "dft", "energy_above_hull_meV_per_atom": 0, "band_gap_eV": 1.79, "band_gap_with_spin_orbit_eV": 1.7, "magnetic_order": "none"}, "notes_on_the_results": {"notes": ["With 2% less and more volume (steps of 0.02 in ln V), and the shape and atoms relaxed, the pressure changes by +0.84 and −0.77 GPa, which is a bulk modulus of 40.3 GPa. Each 1% of volume changes a by 0.44% and c by 0.12%.", "The r²SCAN+rVV10 gap changes by −48 meV when squeezed and by +40 meV when stretched. Those make no single slope, as the top of the valence bands moves to another k-point when squeezed. The squeezed side alone gives a dE/d ln V of 2.42 eV and the stretched side 1.99, and neither counts as a result.", "The least direct gap changes by −40 meV when squeezed and by +40 meV when stretched, so its dE/d ln V is 1.98 eV and its dE/dP is −49.2 meV per GPa."]}, "run_times": {"this_property": ["r²SCAN+rVV10 relaxation in a fixed cell, 3 runs (10 atoms, 147 k-points): from 23 s (1 step) to 42 s (3 steps) on 4 vCPUs, summing to 1.7 min.", "r²SCAN+rVV10 relaxation in a fixed cell, 2 runs (10 atoms, 147 k-points, 1 step): 8 to 15 s each on 16 vCPUs (AMD EPYC).", "r²SCAN+rVV10 single point with band energies, 3 runs (10 atoms, 32 k-points, bands at 32 k-points): 27 to 29 s each on 4 vCPUs (Intel Xeon), summing to 84 s.", "Together these used 18 vCPU-minutes."]}}